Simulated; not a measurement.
{"formula": "Hf6RuAs2", "space_group": "P-62m", "property": "optical response and colour of a metal", "method": {"name": "r²SCAN", "program": "dft", "known_error": "In our tests on 21 metals, its reflectance near 633 nm missed the measured one by 4 percentage points in the median, but by 19 to 28 in copper, TiN and AuAl₂, and in an earlier test by 38 in VN."}, "notes": ["The spectrum is that of independent particles, without local fields or spin–orbit coupling. The free electrons' damping isn't calculated, but taken as 0.1 eV. The transitions between bands are smeared by 0.1 eV, and their lifetimes, which would smooth peaks and dips, are left out.", "A reflectance is a flat surface's at normal incidence, and the colour is that of its mirror reflection in daylight. They and ε are means over polarisations. The film is free-standing and has that mean ε, and the sunlight is AM1.5G. The sphere is far smaller than the wavelength, and a value for a range is a mean over photon energy.", "The lowest plasmon is taken as the first energy at which ε₁ rises through zero with an ε₂ under 2, or under 5 if that zero is sharp. The strongest peak of energy loss can lie far higher. Over 8 eV ε₁ often grazes zero, so the plasmon can be many eV wide, and another zero could have counted. Its energy hasn't been tested against measurement."], "values": {"unscreened_plasma_energy_of_free_electrons_eV": 3.33, "least_unscreened_plasma_energy_over_polarisations_eV": 2.08, "polarisation_of_plasmon_and_onset": "along c", "lowest_plasmon_eV": 19.18, "interband_onset_eV": null, "reflectance_percent": {"450 nm": 49, "550 nm": 51, "633 nm": 58, "650 nm": 59}, "permittivity_at_633_nm": {"ε1": -1.2, "ε2": 23}, "interband_ε2": {"0.5 eV": 61, "0.75 eV": 41, "1 eV": 33, "1.25 eV": 28, "1.5 eV": 28, "2 eV": 21, "3 eV": 15, "5 eV": 12}, "plasmonic_quality_−ε1/ε2_at_633_nm": 0.05, "colour_CIELAB": {"L*": 77, "a*": 3, "b*": 2, "C*": 4}, "sunlight_absorbed_by_an_opaque_piece_percent": 43, "daylight_through_a_10_nm_film_percent": 23, "width_of_hyperbolic_range_eV": 0.0, "absorption_of_a_small_sphere_in_water_um2_per_um3": {"400 to 700 nm": 14, "700 to 1350 nm": 4.3}, "mean_interband_ε2_from_800_to_2500_nm": 36}, "structure": {"cell": {"a": 7.52, "c": 3.532}, "sites": [["Hf", "3f", 0.4101, 0, 0], ["Hf", "3g", 0.7443, 0, 0.5], ["Ru", "1a", 0, 0, 0], ["As", "2d", "1/3", "2/3", 0.5]], "relaxed_in": "r²SCAN", "starting_structure": "a calculated one from the Alexandria database"}, "ground_state": {"method": "r²SCAN", "program": "dft", "energy_above_hull_meV_per_atom": 86, "magnetic_order": "none"}, "notes_on_the_results": {"notes": ["The free electrons' plasma energy is 3.33 eV (2.1 across c and 5.0 along c). The plasmon is given for light polarised along c, where the crystal conducts best. That polarisation's ε₁ first rises through zero at 2.34 eV, but with an ε₂ of 16 that is too damped to count as a plasmon. The lowest zero that is sharp, or has little loss, is the plasmon at 19.18 eV.", "For light polarised along c, the ε₂ of the transitions between bands is already over 1 at 0.3 eV, the lowest energy that is looked at, so no onset is given. A clear window, in which it stays under 1 just above the plasmon, is looked for only where the plasmon lies under 5 eV.", "At 633 nm, by axis, ε is 1.3 + 25i across c and −6.3 + 19i along c. Depending on the polarisation, it reflects 56% across c and 60% along c, a contrast of 4 points.", "The absorption of a small sphere of it in water has no strong, clear peak between 0.5 and 5 eV, but rises to 41 μm² per μm³ by 5 eV. The sphere's plasmon needs ε₁ near −3.5 and a small ε₂.", "From 0.3 eV, the lowest energy that is looked at, to 2.34 eV, ε₁ is negative for one polarisation and positive for another, and that is the widest of several such stretches. But to count as hyperbolic it has to be larger in size than ε₂ in both, and no such range is 0.05 eV wide. Within that stretch it comes nearest at 1.75 eV, where ε is 6.9 + 29i across c and −6.2 + 27i along c."]}, "run_times": {"this_property": ["r²SCAN single point with independent-particle optics (9 atoms, 432 k-points, 190 bands, k·p interpolation between the k-points): 3.0 min on 4 vCPUs (Intel Xeon)."]}}